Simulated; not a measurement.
{"formula": "GaAl2As3", "space_group": "Cc", "property": "electric field gradients and quadrupole couplings", "method": {"name": "r²SCAN", "program": "dft", "known_error": "In our tests on 74 crystals, 83 quadrupole couplings of various elements lay typically 10% from the measured ones, and within 25% four times in five, though small ones can be far off."}, "notes": ["The gradients are for atoms at rest. Vzz is the tensor's principal value of largest size. A coupling is the size of eQVzz/h, for the isotope's tabulated quadrupole moment Q (Stone, IAEA, INDC(NDS)-0833, 2021). A site's number counts its element's sites in the structure's order.", "The remaining notes are on the crystal's structure and ground state.", "The gap in r²SCAN is typically 20 to 30% too narrow, by our tests."], "caution": "Some of these results are doubtful; see the notes after them.", "structure": {"cell": {"a": 6.948, "b": 12.043, "c": 6.948, "beta": 109.41}, "sites": [["Ga", "4a", 0, 0.0831, 0], ["Al", "4a", 0.0001, 0.2499, 0.4999], ["Al", "4a", 0.4993, 0.0834, 0.4999], ["As", "4a", 0.3745, 0.4166, 0.1248], ["As", "4a", 0.3749, 0.2501, 0.6251], ["As", "4a", 0.3752, 0.0834, 0.125]], "relaxed_in": "r²SCAN", "starting_structure": "a calculated one from the Alexandria database"}, "values": {"sites": {"Ga": {"Vzz_1e21_V_per_m2": 0.164, "asymmetry": 0.9, "isotope": "69Ga", "quadrupole_coupling_size_MHz": 0.677, "highest_NQR_line_MHz": 0.381}, "Al1": {"Vzz_1e21_V_per_m2": 0.033, "asymmetry": 0.3, "isotope": "27Al", "quadrupole_coupling_size_MHz": 0.116, "highest_NQR_line_MHz": 0.034}, "Al2": {"Vzz_1e21_V_per_m2": 0.015, "asymmetry": 1.0, "isotope": "27Al", "quadrupole_coupling_size_MHz": 0.053, "highest_NQR_line_MHz": 0.014}, "As1": {"Vzz_1e21_V_per_m2": -4.82, "asymmetry": 0.93, "Vzz_axis": "at 35° to its shortest bond (to Al)", "isotope": "75As", "quadrupole_coupling_size_MHz": 36.2, "highest_NQR_line_MHz": 20.6}, "As2": {"Vzz_1e21_V_per_m2": 4.75, "asymmetry": 0.03, "Vzz_axis": "towards a neighbouring Ga", "isotope": "75As", "quadrupole_coupling_size_MHz": 35.7, "highest_NQR_line_MHz": 17.9}, "As3": {"Vzz_1e21_V_per_m2": 4.72, "asymmetry": 0.02, "Vzz_axis": "towards a neighbouring Ga", "isotope": "75As", "quadrupole_coupling_size_MHz": 35.5, "highest_NQR_line_MHz": 17.8}}}, "ground_state": {"method": "r²SCAN", "program": "dft", "energy_above_hull_meV_per_atom": 3, "magnetic_order": "none"}, "notes_on_the_results": {"notes": ["By Löwdin's projections, As1's p orbital along the axis of Vzz holds 1.30 electrons, and the two across it 1.24 each on average; As2's p orbital along the axis of Vzz holds 1.24 electrons, and the two across it 1.30 each on average; As3's p orbital along the axis of Vzz holds 1.24 electrons, and the two across it 1.30 each on average. These counts move charge from anions to cations, so they compare only between sites with like neighbours, and to about 0.03 electron. In our tests an imbalance of under 0.2 electron followed the gradient poorly.", "Where the asymmetry is near 1, Vzz's sign and axis say little."]}, "run_times": {"this_property": ["r²SCAN single point with electric field gradients (12 atoms, 135 k-points): 28 s on 4 vCPUs (AMD EPYC).", "r²SCAN single point (12 atoms, 135 k-points): 30 s on 4 vCPUs (AMD EPYC).", "Together these used 3.9 vCPU-minutes."]}}